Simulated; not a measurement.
{"formula": "Sr3RhO6", "space_group": "C2/m", "property": "band gap and magnetic moments under pressure", "method": {"name": "r²SCAN, from cells of slightly less and more volume with the shape and atoms relaxed, at 0 K", "program": "dft", "known_error": "In our tests of r²SCAN on nine mostly stiff crystals without moments, the gap's dE/d ln V was on average 1.0 eV from the measured one and its dE/dP 7 meV per GPa, though a soft crystal's error per GPa can be many times that, and those tests say nothing of a magnet's slopes."}, "notes": ["The remaining notes are on the crystal's structure and ground state.", "r²SCAN can choose the wrong magnetic order, or give one to a crystal that really has none."], "caution": "Some of these results are doubtful; see the notes after them.", "values": {"gap_slope_with_pressure_meV_per_GPa": null, "gap_slope_with_log_volume_eV": null, "least_direct_gap_slope_with_log_volume_eV": null, "log_moment_slope_with_log_volume": null, "hydrostatic_bulk_modulus_GPa": null}, "structure": {"cell": {"a": 9.997, "b": 5.842, "c": 5.994, "beta": 123.18}, "sites": [["Sr", "2a", 0, 0, 0], ["Sr", "4i", 0.2421, 0, 0.7216], ["Rh", "2d", 0, 0.5, 0.5], ["O", "4i", 0.2867, 0, 0.1835], ["O", "8j", 0.0617, 0.2689, 0.344]], "relaxed_in": "r²SCAN", "starting_structure": "a calculated one from the Alexandria database"}, "ground_state": {"method": "r²SCAN", "program": "dft", "energy_above_hull_meV_per_atom": 36, "band_gap_eV": 0.49, "magnetic_order": "antiferromagnetic"}, "notes_on_the_results": {"notes": ["Under pressure the cell has a strain that costs next to nothing, so no slope is given.", "Its elastic constants didn't settle whether the structure is mechanically stable, and these results are for it with its symmetry kept.", "The remaining notes are on the crystal's structure and ground state.", "Without a U, the gap in r²SCAN of a compound with moments on an open d shell can be several times too narrow.", "The ground state leaves out spin–orbit coupling, which is strong on Rh, and can change or remove the moments, and with them the order and any gap."]}, "run_times": {"this_property": ["r²SCAN relaxation in a fixed cell, 7 runs (20 atoms, 144 k-points, spin-polarised): from 24 s (4 steps) to 58 s (5 steps) on 16 vCPUs (AMD EPYC), summing to 4.8 min."]}}